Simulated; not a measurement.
{"formula": "YPd3", "space_group": "Pm-3m", "property": "relaxed structure and ground state", "method": {"name": "r²SCAN+D4", "program": "dft", "in_general": "The crystal is relaxed with density functional theory in a plane-wave PAW code, using r²SCAN+D4, with spin. That is r²SCAN, a meta-GGA functional, with the D4 correction for dispersion forces. DFT starts from a learned potential's guess (PET-MAD or PET-OMat) where that lies near the starting structure, and from the starting structure too where the guess goes far. A few collinear magnetic orders are tried wherever a moment survives, and the relaxation keeps the starting symmetry unless such an order lowers it. All this is at 0 K, for perfectly ordered crystals, without zero-point energy, spin–orbit coupling or a Hubbard U. D4 adds an attraction between pairs of atoms, whose strength goes by their elements, their numbers of neighbours and their estimated charges, and a term for triples. For many elements the pairs' strength can change abruptly with the number of neighbours, which put steps of up to 40 meV per atom in the energies of their measured crystals as we scaled the cells. Such steps turned up with Be, Na, Mg, K, Ca, Cr, Mn, Fe, Co, Ni, Rb, Sr, Tc, Ru, Pd, In, Sn, Cs, Ba, Eu, Re, Os, Tl and Pb, though seldom with some of them. Smaller ones, of up to about 7 meV per atom, also turned up with some of the other elements, most often Mo and W."}, "notes": ["The dispersion term of r²SCAN+D4 can change abruptly with an atom's number of neighbours. As we scaled measured crystals' cells, this put steps of up to 23 meV per atom in the energies of some with Pd. We didn't check this crystal or its elements' references for such a step. One could make its cell and energy wrong."], "structure": {"cell": {"a": 4.083}, "sites": [["Y", "1a", 0, 0, 0], ["Pd", "3c", 0, 0.5, 0.5]], "relaxed_in": "r²SCAN+D4", "starting_structure": "a measured one from the Crystallography Open Database", "before_relaxation": {"space_group": "Pm-3m", "cell": {"a": 4.068}, "sites": [["Y", "1a", 0, 0, 0], ["Pd", "3c", 0, 0.5, 0.5]]}}, "values": {"volume_Å3_per_atom": 17.02, "density_g_per_cm3": 9.95, "formation_energy_eV_per_atom": -0.885, "band_gap_eV": 0.0, "magnetic_order": "none"}, "measured": ["Measured at an unlisted temperature: a = 4.068 Å (Loebich and Raub, Journal of the Less-Common Metals 30, 47, 1973; COD 1522384). The relaxed volume is 1.1% larger."], "notes_on_the_results": {"notes": ["Relaxed YPd₃: space group Pm-3m, 4 atoms in the primitive cell, 17.02 Å³ per atom, 9.95 g/cm³", "Neighbours: Y has 12 Pd at 2.89 Å [cuboctahedron]. Pd has 4 Y at 2.89 Å and 8 Pd at 2.89 Å [cuboctahedron].", "Formation energy: −0.885 eV per atom, from hcp Y (space group P6_3/mmc, ferromagnetic in r²SCAN+D4, unlike the real metal; the moments lower it by about 40 meV per atom) and fcc Pd (space group Fm-3m, ferromagnetic in r²SCAN+D4, unlike the real metal; the moments lower it by about 10 meV per atom).", "Magnetism: no moments. No lower state came from starting with parallel spins.", "Band gap (r²SCAN+D4): none, so it is a metal. The density of states at the Fermi level, averaged over about 0.1 eV, is 0.31 per eV per atom."]}, "run_times": {"this_calculation": ["r²SCAN+D4 single point, 4 runs (4 atoms): from 3 s (500 k-points, light settings) to 6 s (128 k-points, spin-polarised) on 4 vCPUs (AMD EPYC), summing to 17 s.", "r²SCAN+D4 relaxation, 2 runs (4 atoms): 6 s (9×9×9 k-mesh, 5 steps) and 9 s (3,456 k-points, 4 steps) on 4 vCPUs (AMD EPYC).", "r²SCAN+D4 single point with band energies (4 atoms, 686 k-points, bands at 140 k-points): 6 s on 4 vCPUs (AMD EPYC).", "Together these used 2.5 vCPU-minutes."]}}